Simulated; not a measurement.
{"formula": "Na2AgPaBr8", "space_group": "P2/m", "property": "Bader charges", "method": {"name": "r²SCAN+rVV10, with Bader's analysis of the density", "program": "our DFT code", "known_error": "In our tests on over 100 crystals, our DFT code's and VASP's mean charges of an element differed by 0.01 e in the median, and by about 0.3 e at most, in perchlorates, where our DFT code's match a calculation with all the electrons."}, "notes": ["Sites are numbered by element in the order of the structure's list, and are given only where an element's atoms differ by 0.05 e or more.", "A Bader charge is not an oxidation state: in a salt it's usually smaller, and in an alloy it also counts how the atoms share the space.", "Our own script averages the atoms' charges, and gives any maximum of the density on a bond between two like atoms of a non-metal or metalloid to those atoms.", "The values leave out spin–orbit coupling.", "The remaining notes are on the crystal's structure and ground state.", "Few compounds of Pa have been made, so a missing competing phase is likelier than usual.", "Where empty 5f levels set the gap, that in r²SCAN+rVV10 can be far narrower than a hybrid functional's, and we haven't tested it against measurement.", "With spin–orbit coupling a gap in r²SCAN+rVV10 is usually too narrow, so it needn't be nearer the real one than the gap without."], "structure": {"cell": {"a": 6.398, "b": 8.836, "c": 6.783, "beta": 94.01}, "sites": [["Na", "2i", 0, 0.225, 0], ["Ag", "1g", 0.5, 0, 0.5], ["Pa", "1h", 0.5, 0.5, 0.5], ["Br", "2m", 0.2509, 0, 0.1884], ["Br", "2n", 0.2438, 0.5, 0.1609], ["Br", "4o", 0.2635, 0.282, 0.6532]], "relaxed_in": "r²SCAN+rVV10", "starting_structure": "a calculated one from the Alexandria database"}, "values": {"mean_charges_e": {"Na": 0.88, "Ag": 0.51, "Pa": 2.43, "Br": -0.59}, "charges_of_unlike_sites_e": {"Br1": -0.69, "Br2": -0.6, "Br3": -0.53}, "mean_basin_volumes_Å3": {"Na": 9.9, "Ag": 22.6, "Pa": 19.0, "Br": 39.7}}, "ground_state": {"method": "r²SCAN+rVV10", "program": "our DFT code", "energy_above_hull_meV_per_atom": 56, "magnetic_order": "none"}, "run_times": {"this_property": ["Our DFT code, r²SCAN+rVV10 single point with Bader charges (12 atoms, 108 k-points): 28 s on 16 vCPUs (Intel Xeon)."]}}